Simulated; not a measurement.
{"formula": "PtSn4", "space_group": "Ccce", "property": "relaxed structure and formation energy", "method": {"name": "r²SCAN", "program": "our DFT code", "known_error": "On alloys and other crystals with few anions or none in our tests, it missed measured formation enthalpies by 0.05 eV per atom and volumes by 1.5% on average."}, "notes": ["A learned potential took the relaxation's first steps, and DFT finished it. No distortion of lower symmetry was looked for, except any that an order of spins or orbitals brings, so the crystal may be unstable against one.", "The values with spin–orbit coupling rest on a further run, with no atom moved. All the others leave it out. In our tests on six compounds, our DFT code and VASP differed by 0.01 eV per atom on average in the coupling's effect on the formation energy.", "The hull is built from a list of measured and predicted phases of these elements, in the same method. Most of those were relaxed by a learned potential and then loosely by DFT, which in a few left the potential's cell as it was.", "In our tests the cohesive energies of 22 transition metals missed by 0.4 eV per atom on average, and a compound carries its elements' errors in proportion.", "The states at the Fermi level are averaged over about 0.1 eV.", "The formation energy is relative to fcc Pt and grey Sn.", "r²SCAN puts grey tin, the reference for Sn, about 0.1 eV per atom too far below white tin, the metal (against the real difference in Mehl et al., arXiv:2010.07168). So a metal's formation energy can be about 0.1 eV too high for each Sn atom, as our fit to measured intermetallics also finds, with a wide scatter. That changes its energy above the hull only where elemental Sn is a competing phase."], "structure": {"origin_choice": 2, "cell": {"a": 6.465, "b": 11.516, "c": 6.433}, "sites": [["Pt", "4a", 0, 0.25, 0.25], ["Sn", "16i", 0.1679, 0.1241, 0.5848]], "relaxed_in": "r²SCAN", "before_relaxation": {"source": "a measured one from the Crystallography Open Database", "space_group": "Ccce", "origin_choice": 2, "cell": {"a": 6.426, "b": 11.381, "c": 6.397}, "sites": [["Pt", "4a", 0, 0.25, 0.25], ["Sn", "16i", 0.173, 0.125, 0.577]]}}, "values": {"formation_energy_eV_per_atom": -0.22, "energy_above_hull_meV_per_atom": 43, "cohesive_energy_eV_per_atom": 3.96, "band_gap_eV": 0.0, "states_at_fermi_level_per_eV_per_atom": 0.29, "unenhanced_sommerfeld_coefficient_mJ_per_K2_per_mol_of_atoms": 0.68, "density_g_per_cm3": 9.29, "volume_Å3_per_atom": 23.95, "magnetic_order": "none", "formation_energy_with_spin_orbit_eV_per_atom": -0.206, "band_gap_with_spin_orbit_eV": 0.0, "states_at_fermi_level_with_spin_orbit_per_eV_per_atom": 0.27, "dimensions_of_bonding": 3, "is_polar": false, "nearest_neighbours_Å": {"Pt–Sn": 2.8}, "neighbours": {"Pt": "8 Sn (4 at 2.80 and 4 at 2.81 Å) [square antiprism]", "Sn": "2 Pt at 2.80 and 2.81 Å and 7 Sn at 3.04 to 3.41 Å"}, "lowest_mixture_of_other_formulas": [{"formula": "PtSn2", "space_group": "Fm-3m", "share_of_atoms": 0.6, "formation_energy_eV_per_atom": -0.438, "structure_is_from": "the Materials Project"}, {"formula": "Sn", "share_of_atoms": 0.4}], "energy_above_that_mixture_meV_per_atom": 43}, "measured": ["Measured at an unlisted temperature: a = 6.426 Å, b = 11.381 Å and c = 6.397 Å (Zeitschrift für Metallkunde 41, 298, 1950; COD 1522862). The relaxed volume is 2.4% larger. In the measured cell, the relaxed fractional coordinates put every atom within 0.07 Å of its measured place.", "The measured linear thermal expansion is 16.4 × 10⁻⁶/K, at 298 K, by x-ray diffraction, on a single crystal (Kubiak and Wołcyrz, 1984).", "Measured: band gap 0 eV (orthorhombic PtSn4 type, metallic, no gap).", "Measured: volume 23.39 Å³/atom (diffraction)."], "notes_on_the_results": {"notes": ["Another structure of this formula, one built by analogy with a form of PtPb₄, in space group P4/nbm, lies 28 meV per atom above the crystal.", "The relaxed crystal is itself among the listed phases, one from the Materials Project, and the Materials Project or the COD lists a sample in its space group.", "No lower state came from starting with parallel or opposed spins.", "Its electrons could fill whole bands, but these overlap the next by at least 0.76 eV."]}, "run_times": {"relaxation_and_ground_state": ["Our DFT code, r²SCAN single point, 7 runs (10 atoms): from 9 s (144 k-points, light settings) to 80 s (144 k-points, spin-polarised, light settings) on 4 vCPUs (AMD EPYC), summing to 3.5 min.", "Our DFT code, r²SCAN single point, 4 runs (20 atoms, spin-polarised, light settings): from 28 s (80 k-points) to 46 s (72 k-points) on 16 vCPUs (AMD EPYC), summing to 2.4 min.", "Our DFT code, r²SCAN relaxation, 2 runs (10 atoms): 20 s (180 k-points, 6 steps) and 59 s (448 k-points, 4 steps) on 16 vCPUs.", "Our DFT code, r²SCAN single point with band energies (10 atoms, 200 k-points, bands at 166 k-points): 24 s on 16 vCPUs (AMD EPYC).", "Our DFT code, r²SCAN single point with density of states (10 atoms, 90 k-points, 720-point k-mesh for the density of states): 14 s on 16 vCPUs (AMD EPYC).", "Our DFT code, r²SCAN+SOC single point with density of states (10 atoms, 90 k-points, 720-point k-mesh for the density of states): 2.6 min on 16 vCPUs (Intel Xeon).", "Together these used 2.1 vCPU-hours."]}}